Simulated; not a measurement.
{"formula": "Ba3Sr(C2O4)4", "space_group": "P1", "property": "elastic stiffness", "method": {"name": "r²SCAN, from the stresses under strains of about 1% with the atoms relaxed, at 0 K", "program": "dft", "known_error": "In our tests of r²SCAN on semiconductors and insulators without moments, the bulk modulus was typically 6% from the measured one (167 crystals), and the shear modulus 4%, mostly too high (57)."}, "notes": ["The constants are the independent ones, in Voigt's notation, with x along a and y in the plane of a and b.", "The first three moduli are a polycrystal's, as Hill's means of Reuss's and Voigt's bounds, and they give the sound speeds and the Debye temperature. The hydrostatic bulk modulus is a single crystal's, in the limit of zero pressure. The minimum conductivity is Cahill's estimate of what vibrations alone would carry in the same solid fully disordered, at high temperature, and isn't the crystal's.", "An elastically stable crystal can still have unstable vibrations.", "The remaining notes are on the crystal's structure and ground state.", "The gap in r²SCAN is typically 20 to 30% too narrow, by our tests."], "caution": "Some of these results are doubtful; see the notes after them.", "values": {"bulk_modulus_GPa": 44.0, "shear_modulus_GPa": 14.1, "young_modulus_GPa": 38.1, "poisson_ratio": 0.36, "elastically_stable": true, "elastic_constants_GPa": {"C11": 83.9, "C12": 40.0, "C13": 26.3, "C22": 49.0, "C23": 27.6, "C33": 89.6, "C44": 6.9, "C55": 17.5, "C66": 24.8, "C14": -7.2, "C15": -4.1, "C16": -2.5, "C24": 0.3, "C25": 1.2, "C26": 1.1, "C34": 1.6, "C35": -2.5, "C36": -3.7, "C45": -1.0, "C46": -1.0, "C56": -11.3}, "density_g_per_cm3": 3.44, "hydrostatic_bulk_modulus_GPa": 42.4, "bulk_modulus_bounds_GPa": [42.4, 45.6], "shear_modulus_bounds_GPa": [9.7, 18.4], "universal_anisotropy_index": 4.5, "bulk_over_shear_modulus": 3.13, "young_moduli_along_x_y_z_GPa": [36.7, 22.4, 71.0], "linear_compressibilities_along_x_y_z_per_TPa": [3.84, 13.9, 5.83], "longitudinal_sound_speed_km_per_s": 4.27, "transverse_sound_speed_km_per_s": 2.02, "mean_sound_speed_km_per_s": 2.28, "debye_temperature_K": 277, "minimum_lattice_thermal_conductivity_W_per_m_K": 0.77}, "structure": {"cell": {"a": 6.223, "b": 6.96, "c": 10.628, "alpha": 108.88, "beta": 91.35, "gamma": 107.7}, "sites": [["Ba", "1a", 0, 0, 0], ["Ba", "1a", 0.1799, 0.4927, 0.6781], ["Ba", "1a", 0.6821, 0.5054, 0.185], ["Sr", "1a", 0.5057, 0.9982, 0.5067], ["C", "1a", 0.2072, 0.2401, 0.3437], ["C", "1a", 0.2861, 0.7612, 0.1603], ["C", "1a", 0.4074, 0.7582, 0.0325], ["C", "1a", 0.464, 0.2365, 0.8362], ["C", "1a", 0.7194, 0.2521, 0.8383], ["C", "1a", 0.7753, 0.7434, 0.6468], ["C", "1a", 0.9134, 0.768, 0.5286], ["C", "1a", 0.9523, 0.2337, 0.3415], ["O", "1a", 0.088, 0.7693, 0.1547], ["O", "1a", 0.107, 0.748, 0.5318], ["O", "1a", 0.2957, 0.2453, 0.2396], ["O", "1a", 0.3029, 0.7788, 0.9377], ["O", "1a", 0.3027, 0.2411, 0.4494], ["O", "1a", 0.359, 0.2018, 0.7244], ["O", "1a", 0.3836, 0.2604, 0.9451], ["O", "1a", 0.3972, 0.7544, 0.2581], ["O", "1a", 0.5788, 0.7562, 0.6386], ["O", "1a", 0.5993, 0.7351, 0.0334], ["O", "1a", 0.7966, 0.224, 0.7282], ["O", "1a", 0.8148, 0.8035, 0.4383], ["O", "1a", 0.8282, 0.2907, 0.9496], ["O", "1a", 0.8533, 0.2123, 0.231], ["O", "1a", 0.8673, 0.2525, 0.4488], ["O", "1a", 0.8698, 0.7125, 0.7407]], "relaxed_in": "r²SCAN", "starting_structure": "a calculated one from the Alexandria database"}, "ground_state": {"method": "r²SCAN", "program": "dft", "energy_above_hull_meV_per_atom": 85, "magnetic_order": "none"}, "notes_on_the_results": {"notes": ["The crystal is so anisotropic that its polycrystal's shear modulus, and what follows from that, is only a rough guide."]}, "run_times": {"this_property": ["r²SCAN relaxation in a fixed cell for the elastic constants, 13 runs (28 atoms, 60 k-points): from 31 s (5 steps) to 2.5 min (6 steps) on 16 vCPUs, summing to 18 min."]}}